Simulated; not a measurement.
{"formula": "Hf2TiBi2", "space_group": "Cmc2_1", "property": "plasma frequency and Fermi velocity", "method": {"name": "r²SCAN", "program": "The DFT code and BoltzTraP2 26.3.1", "known_error": "In our tests on 28 metals, its plasma frequencies missed the measured ones by 13% in the median and were mostly too high, most of all in the magnets Fe and FeSn, at 1.7 and 2.6 times the measured."}, "notes": ["BoltzTraP2 interpolated the bands from 428 irreducible k-points. The sums over the Fermi surface are at 300 K, without spin–orbit coupling. The plasma frequency is Drude's, unscreened. All electrons are taken to have one mean free path λ, which isn't calculated. Correlations that make electrons heavier are left out.", "These are the figures of the magnetic order that is given, and can change much with that order."], "caution": "The crystal's structure or ground state is in some doubt; see the notes after the results.", "values": {"plasma_frequency_eV": 1.95, "rms_fermi_velocity_1e5_m_per_s": 2.28, "resistivity_times_mean_free_path_1e-16_ohm_m2": 33.3, "lowest_plasma_frequency_eV": 1.3, "highest_plasma_frequency_eV": 2.25, "resistivity_times_mean_free_path_along_best_axis_1e-16_ohm_m2": 26.3, "resistivity_times_mean_free_path_along_worst_axis_1e-16_ohm_m2": 62.0, "spin_polarisation_of_current_percent": 0}, "structure": {"cell": {"a": 4.858, "b": 16.004, "c": 5.827}, "sites": [["Hf", "4a", 0, 0.0322, 0], ["Hf", "4a", 0, 0.1604, 0.4865], ["Ti", "4a", 0, 0.3738, 0.2772], ["Bi", "4a", 0, 0.2167, 0.9801], ["Bi", "4a", 0, 0.4372, 0.798]], "relaxed_in": "r²SCAN", "starting_structure": "a calculated one from the Alexandria database"}, "ground_state": {"method": "r²SCAN", "program": "dft", "energy_above_hull_meV_per_atom": 77, "magnetic_order": "ferromagnetic", "kind_of_order_is_decided_in_this_method": false}, "notes_on_the_results": {"notes": ["The plasma frequency is 2.25 eV along c, 2.15 along a and 1.30 along b, with a root mean square of 1.95.", "The resistivity times λ is 26.3 × 10⁻¹⁶ Ω m² along c, 27.7 along a and 62.0 along b, with a harmonic mean of 33.3.", "The mean plasma frequency is 1.38 eV for the majority spin and 1.38 eV for the minority spin, which add in squares. In these sums the two spins have 0.17 and 0.47 states per eV and atom, with root-mean-square velocities of 3.14 and 1.88 × 10⁵ m/s. With one relaxation time, the current's spin polarisation is 0%.", "The remaining notes are on the crystal's structure and ground state.", "The magnetic order is undecided, since the lowest states are too close to rank with confidence. DFT often gives a metal weak moments that the real one lacks, so this one's may not be real."]}, "run_times": {"this_property": ["r²SCAN single point with band energies, 5 runs (10 atoms, 400 k-points, spin-polarised): from 71 s (bands at 70 k-points) to 2.6 min (bands at 320 k-points) on 16 vCPUs, summing to 8.1 min.", "BoltzTraP2, band interpolation and Boltzmann transport, 3 runs (10 atoms): from 3 s (14 bands, 70 irreducible k-points) to 5 s (15 bands, 428 irreducible k-points) on 4 vCPUs (AMD EPYC), summing to 11 s.", "Together these used 2.2 vCPU-hours."]}}